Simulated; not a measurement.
{"subject": "A step of wet etching: the Si–Si bond of SiF₃–SiH₂BH₃⁻, attacked in water by OH⁻, with 3 further water molecules", "context": "The cluster is a free molecule that stands for one site of boron-doped silicon, with no lattice to hold it. The etchant is met in TMAH, KOH and ammonia baths. Clusters and etchants are crossed systematically, so this needn't be a workable etch, and one step's rate isn't a film's etch rate.", "cluster_smiles": "[BH3-][SiH2:2][Si:1](F)(F)F", "etchant_smiles": "[OH-:3]", "numbered_atoms": "1 is the centre, 2 leaves it, and 3 or an atom like it attacks. Protons on N, O, S and halogens are free to move, so the names are of the starting forms.", "total_charge": -2, "method": {"search": "A learned potential (OrbMol-v2), with a correction for the solvent that we fitted to DFT, searched at random for the complexes, intermediates and saddles, with protons passing directly or by way of the other molecules. It kept only paths on which the named etchant breaks the named bond, though a water may bind the centre too, and which leave the cluster's other bonds whole. So an attack by another of the molecules, on another bond or on a capping group may be faster. Most of that search ran on a quicker network that we taught to copy the potential, which then refined the lowest. All structures are closed shells, so no path by way of radicals, or of the solid's own electrons and holes, was searched.", "structures_and_vibrations": "B3LYP-D4 in PySCF, in a C-PCM continuum of water with SMD's radii (but at least 2 Å for metals), then converged the lowest candidates, followed each saddle downhill to both its ends by relaxations in short steps, and gave the vibrations, by differences of its forces. Its basis is def2-SVP on H to F, and def2-TZVP on heavier atoms without the main groups' f functions, with diffuse functions on N, chalcogens and halogens. Every structure, vibration and energy here is from DFT or beyond. ", "energies": "Final energies are single points by PySCF, in the def2-TZVPD basis with density fitting, in SMD's continuum of water at 25 °C, with SMD18's radii for Br and I and at least 2 Å for each metal. Elements past Kr have def2's scalar-relativistic core potentials, and there is no other relativity, no spin–orbit coupling and no counterpoise correction. The second continuum is C-PCM, with 1.2 times the van der Waals radii (1.32 Å for H, and at least 2.4 Å for metals) and no surface tensions. The values in a vacuum are on the same structures. There most ions with two or more negative charges don't bind their last electrons, which only the basis holds in. CCSD(T) is a composite estimate of its basis limit in a vacuum, with ωB97M-V's solvation energy added: Hartree–Fock in quadruple zeta, MP2's correlation extrapolated from triple and quadruple zeta (both by PySCF), and Psi4's DLPNO-CCSD(T) less its local MP2 in triple zeta, with its normal cut-offs, but for a tight one on pairs and looser ones on triples. The bases are jun-cc-pV(n+d)Z for H, B to F and Al to Cl, cc-pwCVnZ for the d block, and aug-cc-pwCVnZ less its highest diffuse shell for the heavier p block, with core potentials from Cu on. The d block's outer cores and the heavier p block's d shells are correlated, and other cores are frozen. On 14 small reactions of ours, the local approximation was 0.014 eV (0.6% of their mean size) from canonical CCSD(T) on average, and at most 0.04 eV (3%), and bound every complex a little too weakly.", "charges_and_bond_orders": "Charges, Wiberg's bond orders (both in intrinsic atomic orbitals) and frontier levels are ωB97M-V's in SMD. Atoms are numbered by their lines in that point's own structure, and angles are in degrees.", "free_energies": "A free energy adds to each method's energy the zero-point and thermal terms of a rigid rotor and harmonic oscillator, with Grimme's free-rotor entropy for soft modes, at 1 mol/L. Each state is the lowest arrangement that was found for it, with no symmetry number or entropy of conformers, so values are for one bond. Changes of conformer and of hydrogen bonds, the moves of protons away from an intermediate's centre or within the reactants' and products' complexes, and a metal's uptake of water are all taken to be fast.", "barriers_and_rates": "The barrier is the largest rise in free energy along the path, from the separate reactants, their complex, or any intermediate that is reached before that rise's top. B3LYP-D4, with estimated thermal terms, judges which minima off the path are so reached. But where such a minimum seemed deep enough to raise the barrier, and its way in lay within about 30 kJ/mol of that top, ωB97M-V at 25 °C settles it for all methods. Every method's barrier is along the path that is lowest by ωB97M-V, which needn't be its own lowest. Rates are Eyring's, with no tunnelling or recrossing. The continuum is that of pure water at 25 °C at every temperature, which is a rough stand-in for a hot or concentrated bath, and its own entropy is counted in the energy. Bringing molecules together costs a gas's entropy here, so a barrier from the separate reactants probably grows too fast with temperature, by roughly 15 kJ/mol in 100 K, and these rates give no reliable activation energy."}, "known_errors": "These calculations missed their check against measurements, in every method. On 31 measured rates of molecules in water, ωB97M-V's barriers are 13 kJ/mol (17%) off on average, which is over a hundredfold in rate. It orders 49 of 53 clearly different pairs of molecules' rates rightly, but its differences are about as far off as the measured ones are large. Against 19 etch rates of Si, Ge and their compounds, each taken as one site's barrier, it's 27 kJ/mol (30%) off, and orders only 16 of 21 clear pairs rightly, so it doesn't predict selectivities. Its 22 activation energies are 30 kJ/mol (51%) too low on average. No molecule tested an oxidation, fluoride's attack on Si, or any bond of Si or Ge but Si–O, and nothing tested HfO₂, ZrO₂, a low-k film or any III–V compound but AlN. For Si–Si and Si–H bonds, ωB97M-V's barriers are 4 kJ/mol (5%) off on average against five etch rates of silicon, in baths with no oxidant. Water's own path also runs in such a bath, so a barrier above water's doesn't mean that this etchant slows the step. In our own tests, three new searches in place of the one, with an earlier and less thorough way of following them up, moved 102 barriers by 4 kJ/mol (6%) on average, 13 of them by over 10, and by at most 26. Converging and vibrating the structures again in a triple-zeta basis on every atom moved 21 smaller cases' barriers by 1.2 kJ/mol (1.4%) on average, and by at most 4. The forces leave out the grid's response. Adding it, on a finer grid, moved 34 structures' free energies by 0.3 kJ/mol on average (0.4% of a typical barrier), and by at most 3.", "separate_reactants": {"about": "The zero of every level is the cluster alone at 1 mol/L, and the etchant together with its waters at 1 mol/L, each in the continuum.", "cluster": {"centre": "Si3", "centre's_charge": 1.64, "centre's_neighbours": [{"atoms": "Si3–Si2", "group": "SiH₂(B), which leaves", "length_ang": 2.332, "bond_order": 0.93, "charge": 0.29}, {"atoms": "Si3–F4", "group": "F", "length_ang": 1.619, "bond_order": 0.63, "charge": -0.59, "hydrogen_bonds_accepted": 0, "angle_from_the_leaving_atom": 114}, {"atoms": "Si3–F5", "group": "F", "length_ang": 1.62, "bond_order": 0.63, "charge": -0.59, "hydrogen_bonds_accepted": 0, "angle_from_the_leaving_atom": 118}, {"atoms": "Si3–F6", "group": "F", "length_ang": 1.619, "bond_order": 0.63, "charge": -0.59, "hydrogen_bonds_accepted": 0, "angle_from_the_leaving_atom": 114}], "highest_filled_eV": -9.076, "lowest_empty_eV": 0.891}, "etchant_with_its_waters": {"molecules": "OH⁻ + 3 H₂O", "highest_filled_eV": -9.85}}, "mechanism": "associative: the centre takes a new group, and the bond breaks afterwards", "lowest_path_found": [{"point": "the reactants' complex", "molecules": "BSi₂H₅F₃⁻ + OH⁻ + 3 H₂O", "free_energy_at_25_C_kJ_per_mol": {"ωB97M-V": 35.4, "PBE0-D3(BJ)": 36.3, "r²SCAN-D4": 32.5, "LC-ωPBE-D3(BJ)": 39.3, "CCSD(T)": 36.7, "ωB97M-V in C-PCM": 42.1}, "energy_without_thermal_terms_by_ωB97M-V_kJ_per_mol": -23.8, "centre": "Si3", "centre's_charge": 1.63, "centre's_neighbours": [{"atoms": "Si3–Si2", "group": "SiH₂(B), which leaves", "length_ang": 2.335, "bond_order": 0.93, "charge": 0.28}, {"atoms": "Si3–F4", "group": "F", "length_ang": 1.617, "bond_order": 0.63, "charge": -0.59, "hydrogen_bonds_accepted": 0, "angle_from_the_leaving_atom": 115}, {"atoms": "Si3–F5", "group": "F", "length_ang": 1.617, "bond_order": 0.63, "charge": -0.58, "hydrogen_bonds_accepted": 0, "angle_from_the_leaving_atom": 116}, {"atoms": "Si3–F6", "group": "F", "length_ang": 1.62, "bond_order": 0.63, "charge": -0.59, "hydrogen_bonds_accepted": 0, "angle_from_the_leaving_atom": 115}]}, {"point": "held point 1", "what": "No lower saddle was found for this part, in which Si3–O10 forms and H21 moves from O10 to O7. In its place this is the structure relaxed with Si3–O10 held apart, from which DFT falls to the bonded side when it's let go.", "force_left_on_that_bond_eV_per_ang": 0.04, "free_energy_at_25_C_kJ_per_mol": {"ωB97M-V": 39.3, "PBE0-D3(BJ)": 41.6, "r²SCAN-D4": 36.8, "LC-ωPBE-D3(BJ)": 43.9, "CCSD(T)": 41.2, "ωB97M-V in C-PCM": 45.6}, "energy_without_thermal_terms_by_ωB97M-V_kJ_per_mol": -25.9, "centre": "Si3", "centre's_charge": 1.62, "centre's_neighbours": [{"atoms": "Si3–Si2", "group": "SiH₂(B), which leaves", "length_ang": 2.343, "bond_order": 0.93, "charge": 0.28}, {"atoms": "Si3–F4", "group": "F", "length_ang": 1.623, "bond_order": 0.62, "charge": -0.58, "hydrogen_bonds_accepted": 1, "angle_from_the_leaving_atom": 117}, {"atoms": "Si3–F5", "group": "F", "length_ang": 1.622, "bond_order": 0.63, "charge": -0.59, "hydrogen_bonds_accepted": 0, "angle_from_the_leaving_atom": 114}, {"atoms": "Si3–F6", "group": "F", "length_ang": 1.617, "bond_order": 0.63, "charge": -0.59, "hydrogen_bonds_accepted": 0, "angle_from_the_leaving_atom": 116}, {"atoms": "Si3–O10", "group": "OH₂", "length_ang": 3.369, "bond_order": 0.03, "charge": -0.86, "hydrogen_bonds_accepted": 0, "angle_from_the_leaving_atom": 76}], "other_imaginary_modes_counted_as_real_per_cm": ["20i"]}, {"point": "intermediate 1", "what": "an adduct", "molecules": "BSi₂H₆OF₃²⁻ + 3 H₂O", "free_energy_at_25_C_kJ_per_mol": {"ωB97M-V": -31.3, "PBE0-D3(BJ)": -23.7, "r²SCAN-D4": -28.9, "LC-ωPBE-D3(BJ)": -28.4, "CCSD(T)": -27.8, "ωB97M-V in C-PCM": -27.8}, "energy_without_thermal_terms_by_ωB97M-V_kJ_per_mol": -110.6, "centre": "Si3", "centre's_charge": 1.59, "centre's_neighbours": [{"atoms": "Si3–Si2", "group": "SiH₂(B), which leaves", "length_ang": 2.348, "bond_order": 0.9, "charge": 0.22}, {"atoms": "Si3–F4", "group": "F", "length_ang": 1.657, "bond_order": 0.58, "charge": -0.61, "hydrogen_bonds_accepted": 0, "angle_from_the_leaving_atom": 124}, {"atoms": "Si3–F5", "group": "F", "length_ang": 1.751, "bond_order": 0.45, "charge": -0.64, "hydrogen_bonds_accepted": 1, "angle_from_the_leaving_atom": 93}, {"atoms": "Si3–F6", "group": "F", "length_ang": 1.786, "bond_order": 0.43, "charge": -0.64, "hydrogen_bonds_accepted": 1, "angle_from_the_leaving_atom": 93}, {"atoms": "Si3–O7", "group": "OH", "length_ang": 1.695, "bond_order": 0.68, "charge": -0.89, "hydrogen_bonds_accepted": 1, "angle_from_the_leaving_atom": 123}]}, {"point": "saddle 1", "what": "Between the two ends of its descents, Si3–Si2 breaks and H16 moves from O7 to Si2.", "unstable_mode_per_cm": "382i", "that_mode_mostly_changes": ["Si2–H16"], "free_energy_at_25_C_kJ_per_mol": {"ωB97M-V": 93.5, "PBE0-D3(BJ)": 94.5, "r²SCAN-D4": 86.4, "LC-ωPBE-D3(BJ)": 111.3, "CCSD(T)": 94.8, "ωB97M-V in C-PCM": 96.4}, "energy_without_thermal_terms_by_ωB97M-V_kJ_per_mol": 31.1, "centre": "Si3", "centre's_charge": 2.03, "centre's_neighbours": [{"atoms": "Si3–Si2", "group": "SiH₂(B), which leaves", "length_ang": 3.221, "bond_order": 0.19, "charge": -0.18}, {"atoms": "Si3–F4", "group": "F", "length_ang": 1.602, "bond_order": 0.64, "charge": -0.57, "hydrogen_bonds_accepted": 0, "angle_from_the_leaving_atom": 81}, {"atoms": "Si3–F5", "group": "F", "length_ang": 1.618, "bond_order": 0.62, "charge": -0.59, "hydrogen_bonds_accepted": 0, "angle_from_the_leaving_atom": 176}, {"atoms": "Si3–F6", "group": "F", "length_ang": 1.601, "bond_order": 0.63, "charge": -0.57, "hydrogen_bonds_accepted": 0, "angle_from_the_leaving_atom": 83}, {"atoms": "Si3–O7", "group": "OH", "length_ang": 1.619, "bond_order": 0.79, "charge": -0.94, "hydrogen_bonds_accepted": 1, "angle_from_the_leaving_atom": 73}], "other_changing_bonds": [{"atoms": "Si2–H16", "length_ang": 2.17, "bond_order": 0.26}, {"atoms": "O7–H16", "length_ang": 1.065, "bond_order": 0.57}], "other_imaginary_modes_counted_as_real_per_cm": ["73i"]}, {"point": "the products' complex", "molecules": "SiH₂O₂F₃⁻ + BSiH₆⁻ + 2 H₂O", "free_energy_at_25_C_kJ_per_mol": {"ωB97M-V": -155.2, "PBE0-D3(BJ)": -129.3, "r²SCAN-D4": -148.6, "LC-ωPBE-D3(BJ)": -142.5, "CCSD(T)": -152.5, "ωB97M-V in C-PCM": -155.7}, "energy_without_thermal_terms_by_ωB97M-V_kJ_per_mol": -227.2, "centre": "Si3", "centre's_charge": 1.99, "centre's_neighbours": [{"atoms": "Si3–Si2", "group": "SiH₃(B), which leaves", "length_ang": 4.404, "bond_order": 0, "charge": 0.48}, {"atoms": "Si3–F4", "group": "F", "length_ang": 1.646, "bond_order": 0.58, "charge": -0.61, "hydrogen_bonds_accepted": 0}, {"atoms": "Si3–F5", "group": "F", "length_ang": 1.713, "bond_order": 0.48, "charge": -0.63, "hydrogen_bonds_accepted": 1}, {"atoms": "Si3–F6", "group": "F", "length_ang": 1.713, "bond_order": 0.5, "charge": -0.66, "hydrogen_bonds_accepted": 0}, {"atoms": "Si3–O7", "group": "OH", "length_ang": 1.67, "bond_order": 0.69, "charge": -0.88, "hydrogen_bonds_accepted": 1}, {"atoms": "Si3–O10", "group": "OH", "length_ang": 1.668, "bond_order": 0.71, "charge": -0.93, "hydrogen_bonds_accepted": 0}]}], "barrier": {"at_25_C_kJ_per_mol": {"ωB97M-V": 124.8, "PBE0-D3(BJ)": 118.2, "r²SCAN-D4": 115.3, "LC-ωPBE-D3(BJ)": 139.7, "CCSD(T)": 122.6, "ωB97M-V in C-PCM": 124.2}, "range_over_the_methods_kJ_per_mol": 24.4, "that_range_as_percent_of_ωB97M-V's_barrier": 20, "by_ωB97M-V_it_runs": "from intermediate 1 to saddle 1", "its_parts_by_ωB97M-V_kJ_per_mol": {"energy_in_a_vacuum": 166.9, "the_continuum": -25.2, "zero_point_energy": -15.0, "thermal_enthalpy": 0.6, "minus_T_times_entropy": -2.5}, "the_same_rise_by_the_structures'_B3LYP-D4_kJ_per_mol": 142.0}, "rates": [{"celsius": 25, "barrier_by_ωB97M-V_kJ_per_mol": 124.8, "log10_of_the_rate_per_second_with_1_mol_per_L_of_etchant": {"ωB97M-V": -9.1, "PBE0-D3(BJ)": -7.9, "r²SCAN-D4": -7.4, "LC-ωPBE-D3(BJ)": -11.7, "CCSD(T)": -8.7, "ωB97M-V in C-PCM": -9.0}, "log10_of_the_dilute_rate_constant_from_the_separate_reactants_by_ωB97M-V_L_per_mol_s": -3.6}, {"celsius": 80, "barrier_by_ωB97M-V_kJ_per_mol": 124.8, "log10_of_the_rate_per_second_with_1_mol_per_L_of_etchant": {"ωB97M-V": -5.6, "PBE0-D3(BJ)": -4.6, "r²SCAN-D4": -4.2, "LC-ωPBE-D3(BJ)": -7.8, "CCSD(T)": -5.3, "ωB97M-V in C-PCM": -5.5}}], "ways_into_side_wells": [{"from": "intermediate 1", "to": "an intermediate with the bond broken and a new group on the centre", "point": "saddle 2", "what": "Between the two ends of its descents, Si3–O8 forms and Si3–Si2 breaks.", "unstable_mode_per_cm": "102i", "that_mode_mostly_changes": ["Si2–Si3"], "free_energy_at_25_C_kJ_per_mol": {"ωB97M-V": 116.9, "PBE0-D3(BJ)": 123.0, "r²SCAN-D4": 111.0, "LC-ωPBE-D3(BJ)": 133.6, "CCSD(T)": 121.0, "ωB97M-V in C-PCM": 122.0}, "energy_without_thermal_terms_by_ωB97M-V_kJ_per_mol": 43.5, "centre": "Si3", "centre's_charge": 1.97, "centre's_neighbours": [{"atoms": "Si3–Si2", "group": "SiH₂(B), which leaves", "length_ang": 3.474, "bond_order": 0.13, "charge": -0.31}, {"atoms": "Si3–F4", "group": "F", "length_ang": 1.637, "bond_order": 0.58, "charge": -0.61, "hydrogen_bonds_accepted": 0, "angle_from_the_leaving_atom": 162}, {"atoms": "Si3–F5", "group": "F", "length_ang": 1.651, "bond_order": 0.57, "charge": -0.61, "hydrogen_bonds_accepted": 0, "angle_from_the_leaving_atom": 81}, {"atoms": "Si3–F6", "group": "F", "length_ang": 1.683, "bond_order": 0.53, "charge": -0.62, "hydrogen_bonds_accepted": 1, "angle_from_the_leaving_atom": 102}, {"atoms": "Si3–O7", "group": "OH", "length_ang": 1.659, "bond_order": 0.73, "charge": -0.92, "hydrogen_bonds_accepted": 0, "angle_from_the_leaving_atom": 73}, {"atoms": "Si3–O8", "group": "OH₂", "length_ang": 1.868, "bond_order": 0.43, "charge": -0.69, "hydrogen_bonds_accepted": 0, "angle_from_the_leaving_atom": 72}], "other_imaginary_modes_counted_as_real_per_cm": ["27i"]}], "net_reaction": {"about": "That bond's reaction with the neutral reagent, between separate molecules in the continuum with no explicit water, each at 1 mol/L but for water, which is pure. Against eight measured equilibria, ωB97M-V's net reactions are 28 kJ/mol (109%) too favourable for the four in which HF replaces a borate's OH, and 6 (47%) off on average for the rest.", "smiles": "O + [BH3-][SiH2][Si](F)(F)F >> O[Si](F)(F)F + [BH3-][SiH3]", "free_energy_at_25_C_kJ_per_mol": {"ωB97M-V": -93.9, "PBE0-D3(BJ)": -78.7, "r²SCAN-D4": -94.9, "LC-ωPBE-D3(BJ)": -83.6, "CCSD(T)": -96.4, "ωB97M-V in C-PCM": -96.3}, "energy_without_thermal_terms_by_ωB97M-V_kJ_per_mol": -75.0}, "other_saddles_or_held_points": {"about": "These are the structures' own B3LYP-D4 energies, with no thermal terms, above the reactants' complex. None is on the paths above.", "list": [{"between": ["the products' complex", "an intermediate with the bond broken and a new group on the centre"], "is_a_saddle": true, "energy_kJ_per_mol": 78.4, "changing_bonds_ang": ["Si–H 2.15", "O–H 1.18", "O–H 1.23", "O–H 1.06"]}, {"between": ["intermediate 1", "an intermediate with the bond broken and a new group on the centre"], "is_a_saddle": true, "energy_kJ_per_mol": 84.8, "changing_bonds_ang": ["Si–Si 3.38"]}, {"between": ["an intermediate with the bond broken and a new group on the centre", "an intermediate with the bond broken and a new group on the centre"], "is_a_saddle": true, "energy_kJ_per_mol": 135.1, "changing_bonds_ang": ["Si–O 2.67"]}]}, "starts_in_the_search": 7535, "doubts": ["With a charge of -2, the continuum's errors are likely to be much larger than usual."], "series": ["SiF₃ bound to a substituted Si, in which what changes is the group that leaves", "SiF₃–SiH₂BH₃⁻ with each etchant"], "structures_ang": {"the separate cluster": ["B 0.691 -1.728 -0.351", "Si -0.611 -0.224 -0.657", "Si -0.169 1.593 0.735", "F 1.333 2.183 0.599", "F -1.087 2.918 0.575", "F -0.286 1.270 2.318", "H 1.826 -1.302 -0.575", "H 0.404 -2.642 -1.129", "H 0.584 -2.096 0.821", "H -0.623 0.468 -1.987", "H -2.063 -0.440 -0.350"], "the reactants' complex": ["B -2.593 0.220 -0.515", "Si -1.937 -1.665 -0.265", "Si -0.094 -1.927 1.145", "F -0.228 -1.229 2.597", "F 1.315 -1.362 0.588", "F 0.276 -3.458 1.527", "O 3.731 0.452 0.961", "O 1.996 1.799 -0.443", "O -0.130 1.862 1.107", "O 0.710 0.447 -2.279", "H -2.847 0.687 0.596", "H -3.608 0.160 -1.211", "H -1.733 0.899 -1.077", "H -1.440 -2.426 -1.457", "H -2.872 -2.625 0.408", "H 3.080 1.005 0.407", "H 2.282 2.677 -0.733", "H 1.226 0.988 -1.593", "H -0.851 1.505 0.562", "H 0.681 1.863 0.502", "H 3.244 -0.366 1.139", "H -0.209 0.493 -1.968"], "held point 1": ["B -1.661 -1.801 0.583", "Si -1.799 0.042 -0.216", "Si -0.904 0.250 -2.371", "F 0.322 1.296 -2.569", "F -1.961 0.762 -3.489", "F -0.343 -1.111 -3.040", "O 2.051 0.923 1.319", "O 1.565 2.911 -0.309", "O 0.503 -0.503 2.904", "O 1.659 -0.912 -0.519", "H -2.213 -2.600 -0.174", "H -0.478 -2.116 0.741", "H -2.233 -1.759 1.674", "H -1.121 1.186 0.467", "H -3.185 0.551 -0.479", "H 1.771 2.147 0.330", "H 0.927 -1.437 -0.156", "H 2.975 0.902 1.609", "H -0.008 -1.048 2.282", "H 1.111 0.050 2.312", "H 1.834 -0.209 0.191", "H 1.187 2.478 -1.089"], "intermediate 1": ["B -0.743 -1.019 -1.719", "Si -1.337 -1.246 0.210", "Si -0.140 0.038 1.770", "F -0.467 0.062 3.394", "F -1.197 1.420 1.572", "F 1.017 -1.283 2.091", "O 1.160 1.035 1.331", "O 1.053 1.766 -1.367", "O 2.263 -2.308 -0.130", "O -1.194 3.263 -0.481", "H -0.994 0.138 -2.079", "H 0.473 -1.222 -1.835", "H -1.362 -1.811 -2.439", "H -2.787 -0.902 0.424", "H -1.261 -2.666 0.706", "H 2.016 0.590 1.420", "H 0.523 1.024 -1.717", "H 1.165 1.535 -0.417", "H 1.881 -1.986 0.713", "H 1.636 -1.978 -0.801", "H -0.413 2.881 -0.936", "H -1.293 2.667 0.288"], "saddle 1": ["B -1.810 2.139 -0.438", "Si -1.360 0.670 0.941", "Si 1.847 0.953 1.051", "F 1.456 2.341 1.751", "F 3.459 1.018 1.175", "F 1.682 1.094 -0.535", "O 1.475 -0.449 1.769", "O -0.557 -0.322 -2.777", "O -0.654 -2.382 -0.876", "O 1.841 -2.824 0.298", "H -1.238 1.905 -1.521", "H -3.027 2.267 -0.661", "H -1.358 3.220 -0.020", "H -2.153 0.982 2.212", "H -2.164 -0.582 0.541", "H 0.422 -0.346 1.649", "H -0.550 -1.073 -2.141", "H -0.838 0.446 -2.240", "H -1.097 -1.808 -0.220", "H 0.235 -2.560 -0.489", "H 1.828 -2.022 0.865", "H 2.561 -2.667 -0.332"], "the products' complex": ["B -2.359 0.846 1.231", "Si -0.678 1.781 1.827", "Si 0.943 -1.925 0.086", "F 0.907 -3.563 0.252", "F 1.507 -2.142 -1.516", "F 0.391 -1.777 1.701", "O -0.422 -1.173 -0.512", "O -0.327 0.943 -2.278", "O 2.134 -0.033 -3.202", "O 2.356 -1.112 0.439", "H -2.637 1.206 0.083", "H -2.208 -0.383 1.266", "H -3.276 1.144 2.006", "H 0.532 1.613 0.951", "H -0.161 1.402 3.189", "H -0.378 0.193 -1.637", "H -0.803 3.279 1.929", "H -0.249 1.733 -1.722", "H 2.065 -0.830 -2.642", "H 1.307 0.447 -2.976", "H 2.399 -0.801 1.355", "H -1.045 -0.847 0.171"], "saddle 2": ["B 0.994 1.915 -1.131", "Si 1.858 0.211 -0.286", "Si -1.348 -1.121 -0.420", "F -2.976 -1.278 -0.368", "F -0.936 -1.590 1.109", "F -1.057 -2.690 -0.955", "O -1.013 -0.486 -1.915", "O -1.454 0.602 0.295", "O 1.709 -3.146 -0.287", "O -1.467 0.865 2.897", "H 1.766 2.868 -1.310", "H 0.485 1.641 -2.238", "H 0.074 2.375 -0.415", "H 2.417 0.713 1.060", "H 3.223 0.132 -0.997", "H -0.787 1.271 -0.043", "H -1.369 1.797 3.150", "H -0.702 0.419 3.296", "H -0.443 0.310 -1.966", "H 1.686 -2.135 -0.248", "H 0.790 -3.354 -0.530", "H -1.450 0.681 1.303"]}, "run_times": ["search by a learned potential (OrbMol-v2) plus a model of solvation, 4 runs (11 to 22 atoms): 18 to 1,235 s each on 16 vCPUs (AMD EPYC).", "convergence of saddles, with the descents to their ends, by B3LYP-D4 in C-PCM water, in PySCF, 12 runs (22 atoms): 317 to 4,453 s each on 8 vCPUs (AMD EPYC, Intel Xeon).", "relaxation of the lowest candidates by B3LYP-D4 in C-PCM water, in PySCF, 3 runs (22 atoms): 284 to 349 s each on 8 vCPUs (AMD EPYC, Intel Xeon).", "vibrations by B3LYP-D4 in C-PCM water, in PySCF, 6 runs (22 atoms): 390 to 657 s each on 16 vCPUs (AMD EPYC).", "def2-TZVPD single points in PySCF, in four functionals in SMD water, and in ωB97M-V also in C-PCM and a vacuum, 13 runs (3 to 22 atoms): 18 to 736 s each on 4 vCPUs (AMD EPYC, Intel Xeon).", "relaxation of the lowest candidates by B3LYP-D4 in C-PCM water, in PySCF, 5 runs (3 to 11 atoms): 16 to 108 s each on 4 vCPUs (AMD EPYC).", "vibrations by B3LYP-D4 in C-PCM water, in PySCF, 5 runs (3 to 11 atoms): 7 to 207 s each on 4 vCPUs (AMD EPYC).", "search by a learned potential (OrbMol-v2) plus a model of solvation, 3 runs (3 to 8 atoms): 10 to 93 s each on 4 vCPUs (AMD EPYC, Intel Xeon)."]}